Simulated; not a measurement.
{"material": "Al₀.₅Ga₀.₅Sb/Hg₀.₅Zn₀.₅Se₀.₃₁₂₅Te₀.₆₈₇₅ on GaSb(110)", "family": "junctions between semiconductors of different families", "design": {"substrate": "GaSb", "face": "110", "first": "Al0.5Ga0.5Sb", "second": "Hg0.5Zn0.5Se0.3125Te0.6875"}, "junction": "Al₀.₅Ga₀.₅Sb/Hg₀.₅Zn₀.₅Se₀.₃₁₂₅Te₀.₆₈₇₅ on GaSb(110)", "substrate": "GaSb", "face": "110", "method": "VASP. Each layer is strained to the substrate's lattice and relaxed in r²SCAN+rVV10. Its band edges are HSE06's, plus the shift that spin–orbit coupling gives the valence edge in r²SCAN. A superlattice of the two, relaxed in r²SCAN, lines them up. An alloy's conduction edge is the centre of its lowest unfolded valley. Its valence edge comes from the centre of its cell's three top levels, split again by the standard three-band formula, with its parents' calculated splitting under this strain and the cell's own strength of spin–orbit coupling.", "check_against_measurements": {"summary": "Against 14 measured junctions between families, the barrier for holes missed by 0.38 eV on average and by up to 0.75. Ten have germanium or its tin alloy as one side, six of them from one laboratory, and all ten steps came out too large in size. Only two join a III–V to a II–VI, and both came out about 0.2 eV too small. The other two, with silicon and copper chloride, came out 0.6 eV too small, and silicon-rich layers were left out of these rules after that was seen. Ten were measured on (001), where the offset depends on the interface's make-up, and all were calculated on (110). Barriers for electrons missed by 0.34 on average, their changes were no better than predicting none, and the gaps weren't scored.", "properties": {"barrier for holes": {"bar": "missed, with values 0.38 eV off on average against a bar of 0.34, though its error in a change is 0.17 where predicting no change has 0.49", "least_change_taken_as_resolved": "0.65 eV"}}, "failed": {"barrier for electrons": "an error in a change of 0.34 eV, against a bar of 0.17 and 0.33 for predicting no change"}}, "limits": "The atoms are at rest and the interfaces abrupt. Each layer is taken as coherent and uniform, whether or not it could be grown so. This method's gaps are mostly too small, by up to about 0.3 eV in cubic III–V compounds, 0.5 in cubic II–VI ones and 0.9 in ZnO, so it can close a narrow gap that is really open. Real interfaces between families mix and dope each other, which is left out. Against the centre of the top levels in cells of 256 atoms, in r²SCAN without spin–orbit coupling, an alloy's valence edge was mostly within 0.04 eV, but up to 0.12 too low in alloys of very unlike anions, whose highest, partly localised level lay up to 0.18 above it. The small cell also mixes the valleys, so the conduction edge can lie 0.3 eV above the cell's lowest level, and is then uncertain by about 0.1.", "definition": "A barrier is the step in energy that a carrier meets in passing from the first layer into the second, as the mean of the superlattice's two interfaces. For electrons it is the second layer's conduction edge less the first's, and for holes the first layer's valence edge less the second's.", "barriers_eV": {"HSE06": {"electrons": -0.843, "holes": 0.263}, "HSE06 with spin–orbit coupling": {"electrons": -0.843, "holes": 0.278}}, "alignment_as_calculated": "of type II, with electrons in the second layer and holes in the first, whose edges lie 0.31 eV apart (within the method's error of touching), though its smaller barrier is near enough to zero for the method's error to change the type", "first_layer": {"material": "Al0.5Ga0.5Sb", "cell": "one special quasirandom structure of 32 atoms", "unstrained_a_by_Vegards_law_A": 6.137, "mean_strain_in_plane_percent": -0.46, "strain_along_growth_axis_percent": 0.31, "mean_tensile_stress_in_plane_GPa": -0.6, "mean_bond_lengths_A": {"Al–Sb": 2.66, "Ga–Sb": 2.644}, "band_gap_eV": {"HSE06": 1.359, "HSE06 with spin–orbit coupling": 1.152}, "HSE06_valleys_above_conduction_edge_eV": {"L": [0.07, 0.07, 0.0, 0.0], "Γ": [0.11], "Δ": [0.17, 0.17, 0.14], "X": [0.26, 0.26, 0.22]}, "splitting_of_top_two_valence_bands_from_its_parents_under_this_strain_eV": 0.039, "small_cells_own_highest_level_above_the_valence_edge_eV": -0.002, "structure_before_relaxing": {"cell_A": [[8.639, 0.0, 0.0], [0.0, 12.218, 0.0], [0.0, 0.0, 8.703]], "symbols": ["Al", "Sb", "Al", "Sb", "Ga", "Sb", "Al", "Sb", "Al", "Sb", "Al", "Sb", "Al", "Sb", "Ga", "Sb", "Ga", "Sb", "Al", "Sb", "Ga", "Sb", "Ga", "Sb", "Al", "Sb", "Ga", "Sb", "Ga", "Sb", "Ga", "Sb"], "positions_A": [[0.0, 0.0, 1.088], [0.0, 1.527, 3.264], [2.16, 3.054, 3.264], [2.16, 4.582, 1.088], [0.0, 0.0, 5.439], [0.0, 1.527, 7.615], [2.16, 3.054, 7.615], [2.16, 4.582, 5.439], [0.0, 6.109, 1.088], [0.0, 7.636, 3.264], [2.16, 9.164, 3.264], [2.16, 10.691, 1.088], [0.0, 6.109, 5.439], [0.0, 7.636, 7.615], [2.16, 9.164, 7.615], [2.16, 10.691, 5.439], [4.32, 0.0, 1.088], [4.32, 1.527, 3.264], [6.48, 3.054, 3.264], [6.48, 4.582, 1.088], [4.32, 0.0, 5.439], [4.32, 1.527, 7.615], [6.48, 3.054, 7.615], [6.48, 4.582, 5.439], [4.32, 6.109, 1.088], [4.32, 7.636, 3.264], [6.48, 9.164, 3.264], [6.48, 10.691, 1.088], [4.32, 6.109, 5.439], [4.32, 7.636, 7.615], [6.48, 9.164, 7.615], [6.48, 10.691, 5.439]]}, "structure_after_relaxing": {"cell_A": [[8.639, 0.0, 0.0], [0.0, 12.218, 0.0], [0.0, 0.0, 8.706]], "symbols": ["Al", "Sb", "Al", "Sb", "Ga", "Sb", "Al", "Sb", "Al", "Sb", "Al", "Sb", "Al", "Sb", "Ga", "Sb", "Ga", "Sb", "Al", "Sb", "Ga", "Sb", "Ga", "Sb", "Al", "Sb", "Ga", "Sb", "Ga", "Sb", "Ga", "Sb"], "positions_A": [[-0.004, -0.001, 1.084], [0.001, 1.512, 3.277], [2.165, 3.051, 3.27], [2.159, 4.578, 1.089], [-0.005, -0.004, 5.447], [-0.01, 1.525, 7.606], [2.163, 3.056, 7.612], [2.17, 4.592, 5.44], [-0.005, 6.119, 1.083], [-0.011, 7.644, 3.264], [2.164, 9.173, 3.268], [2.17, 10.688, 1.077], [-0.005, 6.123, 5.446], [0.0, 7.657, 7.618], [2.166, 9.176, 7.613], [2.161, 10.698, 5.452], [4.325, -0.007, 1.083], [4.32, 1.501, 3.265], [6.475, 3.048, 3.27], [6.48, 4.565, 1.077], [4.325, -0.005, 5.446], [4.328, 1.512, 7.617], [6.473, 3.049, 7.612], [6.47, 4.578, 5.452], [4.325, 6.115, 1.084], [4.33, 7.632, 3.275], [6.473, 9.173, 3.269], [6.47, 10.677, 1.088], [4.326, 6.121, 5.447], [4.32, 7.644, 7.608], [6.474, 9.174, 7.613], [6.479, 10.687, 5.441]]}}, "second_layer": {"material": "Hg0.5Zn0.5Se0.3125Te0.6875", "cell": "one special quasirandom structure of 32 atoms", "unstrained_a_by_Vegards_law_A": 6.185, "mean_strain_in_plane_percent": -1.23, "strain_along_growth_axis_percent": 0.92, "mean_tensile_stress_in_plane_GPa": -1.0, "mean_bond_lengths_A": {"Hg–Se": 2.694, "Hg–Te": 2.791, "Zn–Se": 2.469, "Zn–Te": 2.631}, "band_gap_eV": {"HSE06": 0.779, "HSE06 with spin–orbit coupling": 0.587}, "HSE06_valleys_above_conduction_edge_eV": {"Γ": [0.0], "L": [1.23, 1.23, 1.1, 1.04], "X": [2.01, 2.01, 1.84], "Δ": [2.05, 2.05, 1.86]}, "splitting_of_top_two_valence_bands_from_its_parents_under_this_strain_eV": 0.077, "small_cells_own_highest_level_above_the_valence_edge_eV": 0.007, "structure_before_relaxing": {"cell_A": [[8.639, 0.0, 0.0], [0.0, 12.218, 0.0], [0.0, 0.0, 8.812]], "symbols": ["Hg", "Se", "Zn", "Se", "Zn", "Te", "Hg", "Se", "Hg", "Te", "Hg", "Te", "Hg", "Te", "Hg", "Te", "Zn", "Te", "Zn", "Se", "Zn", "Te", "Zn", "Te", "Hg", "Se", "Zn", "Te", "Zn", "Te", "Hg", "Te"], "positions_A": [[0.0, 0.0, 1.102], [0.0, 1.527, 3.305], [2.16, 3.054, 3.305], [2.16, 4.582, 1.102], [0.0, 0.0, 5.508], [0.0, 1.527, 7.711], [2.16, 3.054, 7.711], [2.16, 4.582, 5.508], [0.0, 6.109, 1.102], [0.0, 7.636, 3.305], [2.16, 9.164, 3.305], [2.16, 10.691, 1.102], [0.0, 6.109, 5.508], [0.0, 7.636, 7.711], [2.16, 9.164, 7.711], [2.16, 10.691, 5.508], [4.32, 0.0, 1.102], [4.32, 1.527, 3.305], [6.48, 3.054, 3.305], [6.48, 4.582, 1.102], [4.32, 0.0, 5.508], [4.32, 1.527, 7.711], [6.48, 3.054, 7.711], [6.48, 4.582, 5.508], [4.32, 6.109, 1.102], [4.32, 7.636, 3.305], [6.48, 9.164, 3.305], [6.48, 10.691, 1.102], [4.32, 6.109, 5.508], [4.32, 7.636, 7.711], [6.48, 9.164, 7.711], [6.48, 10.691, 5.508]]}, "structure_after_relaxing": {"cell_A": [[8.639, 0.0, 0.0], [0.0, 12.218, 0.0], [0.0, 0.0, 8.827]], "symbols": ["Hg", "Se", "Zn", "Se", "Zn", "Te", "Hg", "Se", "Hg", "Te", "Hg", "Te", "Hg", "Te", "Hg", "Te", "Zn", "Te", "Zn", "Se", "Zn", "Te", "Zn", "Te", "Hg", "Se", "Zn", "Te", "Zn", "Te", "Hg", "Te"], "positions_A": [[-0.044, 0.123, 1.218], [0.023, 1.735, 3.402], [2.107, 3.113, 3.341], [2.176, 4.409, 1.253], [-0.042, 0.23, 5.351], [-0.103, 1.594, 7.627], [2.219, 3.14, 7.663], [2.284, 4.556, 5.34], [-0.02, 5.894, 1.182], [-0.114, 7.679, 3.313], [2.277, 9.111, 3.377], [2.267, 10.795, 1.15], [0.02, 5.969, 5.501], [0.03, 7.547, 7.772], [2.219, 9.258, 7.672], [2.141, 10.965, 5.477], [4.344, 0.108, 1.163], [4.305, 1.613, 3.3], [6.546, 3.001, 3.254], [6.466, 4.319, 1.157], [4.358, 0.126, 5.466], [4.44, 1.462, 7.746], [6.438, 3.127, 7.829], [6.359, 4.412, 5.5], [4.337, 6.006, 1.188], [4.427, 7.528, 3.427], [6.321, 9.093, 3.365], [6.348, 10.663, 1.248], [4.277, 5.997, 5.353], [4.317, 7.414, 7.589], [6.46, 9.245, 7.658], [6.489, 10.822, 5.352]]}}, "superlattice_before_relaxing": {"cell_A": [[8.639, 0.0, 0.0], [0.0, 12.218, 0.0], [0.0, 0.0, 35.066]], "symbols": ["Al", "Sb", "Al", "Sb", "Ga", "Sb", "Al", "Sb", "Al", "Sb", "Al", "Sb", "Al", "Sb", "Ga", "Sb", "Ga", "Sb", "Al", "Sb", "Ga", "Sb", "Ga", "Sb", "Al", "Sb", "Ga", "Sb", "Ga", "Sb", "Ga", "Sb", "Al", "Sb", "Al", "Sb", "Ga", "Sb", "Al", "Sb", "Al", "Sb", "Al", "Sb", "Al", "Sb", "Ga", "Sb", "Ga", "Sb", "Al", "Sb", "Ga", "Sb", "Ga", "Sb", "Al", "Sb", "Ga", "Sb", "Ga", "Sb", "Ga", "Sb", "Hg", "Se", "Zn", "Se", "Zn", "Te", "Hg", "Se", "Hg", "Te", "Hg", "Te", "Hg", "Te", "Hg", "Te", "Zn", "Te", "Zn", "Se", "Zn", "Te", "Zn", "Te", "Hg", "Se", "Zn", "Te", "Zn", "Te", "Hg", "Te", "Hg", "Se", "Zn", "Se", "Zn", "Te", "Hg", "Se", "Hg", "Te", "Hg", "Te", "Hg", "Te", "Hg", "Te", "Zn", "Te", "Zn", "Se", "Zn", "Te", "Zn", "Te", "Hg", "Se", "Zn", "Te", "Zn", "Te", "Hg", "Te"], "positions_A": [[8.636, 12.217, 1.084], [0.001, 1.512, 3.277], [2.165, 3.051, 3.27], [2.159, 4.578, 1.089], [8.635, 12.214, 5.447], [8.629, 1.525, 7.606], [2.163, 3.056, 7.612], [2.17, 4.592, 5.44], [8.634, 6.119, 1.083], [8.628, 7.644, 3.264], [2.164, 9.173, 3.268], [2.17, 10.688, 1.077], [8.635, 6.123, 5.446], [0.0, 7.657, 7.618], [2.166, 9.176, 7.613], [2.161, 10.698, 5.452], [4.325, 12.211, 1.083], [4.32, 1.501, 3.265], [6.475, 3.048, 3.27], [6.48, 4.565, 1.077], [4.325, 12.213, 5.446], [4.328, 1.512, 7.617], [6.473, 3.049, 7.612], [6.47, 4.578, 5.452], [4.325, 6.115, 1.084], [4.33, 7.632, 3.275], [6.473, 9.173, 3.269], [6.47, 10.677, 1.088], [4.326, 6.121, 5.447], [4.32, 7.644, 7.608], [6.474, 9.174, 7.613], [6.479, 10.687, 5.441], [8.636, 12.217, 9.789], [0.001, 1.512, 11.982], [2.165, 3.051, 11.976], [2.159, 4.578, 9.794], [8.635, 12.214, 14.153], [8.629, 1.525, 16.312], [2.163, 3.056, 16.317], [2.17, 4.592, 14.146], [8.634, 6.119, 9.789], [8.628, 7.644, 11.97], [2.164, 9.173, 11.974], [2.17, 10.688, 9.783], [8.635, 6.123, 14.152], [0.0, 7.657, 16.324], [2.166, 9.176, 16.318], [2.161, 10.698, 14.157], [4.325, 12.211, 9.789], [4.32, 1.501, 11.97], [6.475, 3.048, 11.975], [6.48, 4.565, 9.783], [4.325, 12.213, 14.152], [4.328, 1.512, 16.323], [6.473, 3.049, 16.317], [6.47, 4.578, 14.157], [4.325, 6.115, 9.79], [4.33, 7.632, 11.981], [6.473, 9.173, 11.974], [6.47, 10.677, 9.793], [4.326, 6.121, 14.152], [4.32, 7.644, 16.314], [6.474, 9.174, 16.319], [6.479, 10.687, 14.147], [8.596, 0.123, 18.629], [0.023, 1.735, 20.813], [2.107, 3.113, 20.753], [2.176, 4.409, 18.665], [8.597, 0.23, 22.762], [8.536, 1.594, 25.039], [2.219, 3.14, 25.075], [2.284, 4.556, 22.751], [8.619, 5.894, 18.594], [8.525, 7.679, 20.724], [2.277, 9.111, 20.788], [2.267, 10.795, 18.562], [0.02, 5.969, 22.912], [0.03, 7.547, 25.184], [2.219, 9.258, 25.084], [2.141, 10.965, 22.888], [4.344, 0.108, 18.574], [4.305, 1.613, 20.711], [6.546, 3.001, 20.665], [6.466, 4.319, 18.568], [4.358, 0.126, 22.878], [4.44, 1.462, 25.157], [6.438, 3.127, 25.241], [6.359, 4.412, 22.912], [4.337, 6.006, 18.6], [4.427, 7.528, 20.838], [6.321, 9.093, 20.777], [6.348, 10.663, 18.659], [4.277, 5.997, 22.764], [4.317, 7.414, 25.001], [6.46, 9.245, 25.07], [6.489, 10.822, 22.763], [8.596, 0.123, 27.456], [0.023, 1.735, 29.64], [2.107, 3.113, 29.58], [2.176, 4.409, 27.492], [8.597, 0.23, 31.59], [8.536, 1.594, 33.866], [2.219, 3.14, 33.902], [2.284, 4.556, 31.578], [8.619, 5.894, 27.421], [8.525, 7.679, 29.551], [2.277, 9.111, 29.615], [2.267, 10.795, 27.389], [0.02, 5.969, 31.74], [0.03, 7.547, 34.011], [2.219, 9.258, 33.911], [2.141, 10.965, 31.716], [4.344, 0.108, 27.401], [4.305, 1.613, 29.538], [6.546, 3.001, 29.492], [6.466, 4.319, 27.395], [4.358, 0.126, 31.705], [4.44, 1.462, 33.984], [6.438, 3.127, 34.068], [6.359, 4.412, 31.739], [4.337, 6.006, 27.427], [4.427, 7.528, 29.665], [6.321, 9.093, 29.604], [6.348, 10.663, 27.487], [4.277, 5.997, 31.591], [4.317, 7.414, 33.828], [6.46, 9.245, 33.897], [6.489, 10.822, 31.591]]}, "superlattice_after_relaxing": {"cell_A": [[8.639, 0.0, 0.0], [0.0, 12.218, 0.0], [0.0, 0.0, 35.066]], "symbols": ["Al", "Sb", "Al", "Sb", "Ga", "Sb", "Al", "Sb", "Al", "Sb", "Al", "Sb", "Al", "Sb", "Ga", "Sb", "Ga", "Sb", "Al", "Sb", "Ga", "Sb", "Ga", "Sb", "Al", "Sb", "Ga", "Sb", "Ga", "Sb", "Ga", "Sb", "Al", "Sb", "Al", "Sb", "Ga", "Sb", "Al", "Sb", "Al", "Sb", "Al", "Sb", "Al", "Sb", "Ga", "Sb", "Ga", "Sb", "Al", "Sb", "Ga", "Sb", "Ga", "Sb", "Al", "Sb", "Ga", "Sb", "Ga", "Sb", "Ga", "Sb", "Hg", "Se", "Zn", "Se", "Zn", "Te", "Hg", "Se", "Hg", "Te", "Hg", "Te", "Hg", "Te", "Hg", "Te", "Zn", "Te", "Zn", "Se", "Zn", "Te", "Zn", "Te", "Hg", "Se", "Zn", "Te", "Zn", "Te", "Hg", "Te", "Hg", "Se", "Zn", "Se", "Zn", "Te", "Hg", "Se", "Hg", "Te", "Hg", "Te", "Hg", "Te", "Hg", "Te", "Zn", "Te", "Zn", "Se", "Zn", "Te", "Zn", "Te", "Hg", "Se", "Zn", "Te", "Zn", "Te", "Hg", "Te"], "positions_A": [[8.627, 12.37, 1.084], [-0.008, 1.67, 3.278], [2.163, 3.188, 3.329], [2.164, 4.745, 1.189], [8.64, 12.348, 5.443], [8.632, 1.662, 7.61], [2.164, 3.198, 7.673], [2.169, 4.731, 5.497], [8.586, 6.171, 1.135], [8.619, 7.763, 3.273], [2.164, 9.279, 3.342], [2.161, 10.885, 1.249], [8.637, 6.263, 5.465], [0.004, 7.793, 7.633], [2.172, 9.309, 7.662], [2.162, 10.821, 5.504], [4.336, 12.327, 1.199], [4.333, 1.678, 3.322], [6.482, 3.221, 3.296], [6.478, 4.584, 1.024], [4.321, 12.346, 5.475], [4.324, 1.648, 7.647], [6.47, 3.184, 7.648], [6.474, 4.724, 5.491], [4.372, 6.18, 1.046], [4.343, 7.757, 3.224], [6.477, 9.3, 3.361], [6.48, 10.833, 1.22], [4.327, 6.259, 5.422], [4.321, 7.771, 7.604], [6.473, 9.304, 7.67], [6.48, 10.826, 5.51], [8.636, 12.355, 9.795], [0.001, 1.644, 11.99], [2.165, 3.18, 12.067], [2.16, 4.706, 9.87], [8.639, 12.362, 14.171], [8.643, 1.719, 16.287], [2.208, 3.178, 16.511], [2.175, 4.688, 14.276], [8.634, 6.244, 9.786], [8.628, 7.768, 11.955], [2.16, 9.302, 11.995], [2.17, 10.827, 9.82], [8.642, 6.216, 14.102], [0.003, 7.772, 16.222], [2.178, 9.247, 16.262], [2.168, 10.845, 14.166], [4.327, 12.349, 9.818], [4.321, 1.64, 11.995], [6.478, 3.18, 12.044], [6.482, 4.69, 9.834], [4.32, 12.385, 14.188], [4.317, 1.574, 16.414], [6.432, 3.123, 16.408], [6.465, 4.697, 14.247], [4.328, 6.241, 9.787], [4.328, 7.766, 11.972], [6.475, 9.305, 12.027], [6.472, 10.812, 9.844], [4.319, 6.216, 14.109], [4.323, 7.724, 16.262], [6.467, 9.247, 16.302], [6.471, 10.844, 14.193], [8.585, 0.131, 18.475], [0.02, 1.579, 20.8], [2.103, 2.944, 20.709], [2.161, 4.362, 18.624], [8.596, 0.074, 22.75], [8.531, 1.425, 25.027], [2.21, 2.972, 25.023], [2.284, 4.396, 22.701], [8.605, 6.0, 18.263], [8.526, 7.485, 20.671], [2.262, 8.934, 20.731], [2.233, 10.643, 18.485], [0.014, 5.806, 22.88], [0.029, 7.388, 25.151], [2.208, 9.118, 25.026], [2.144, 10.813, 22.819], [4.346, -0.02, 18.467], [4.307, 1.448, 20.658], [6.549, 2.861, 20.637], [6.488, 4.302, 18.587], [4.358, -0.013, 22.849], [4.436, 1.301, 25.136], [6.437, 2.965, 25.209], [6.348, 4.256, 22.888], [4.37, 6.076, 18.419], [4.423, 7.375, 20.839], [6.332, 8.909, 20.747], [6.385, 10.534, 18.621], [4.27, 5.847, 22.761], [4.309, 7.27, 24.985], [6.464, 9.092, 25.019], [6.485, 10.674, 22.71], [8.6, -0.037, 27.456], [0.02, 1.578, 29.636], [2.105, 2.954, 29.529], [2.166, 4.25, 27.442], [8.607, 0.022, 31.554], [8.591, 1.452, 33.837], [2.218, 3.235, 34.005], [2.291, 4.402, 31.526], [8.621, 5.76, 27.416], [8.525, 7.515, 29.567], [2.273, 8.958, 29.603], [2.264, 10.625, 27.359], [0.034, 5.802, 31.774], [0.02, 7.53, 33.981], [2.236, 9.303, 34.142], [2.146, 10.773, 31.725], [4.342, -0.06, 27.384], [4.303, 1.454, 29.516], [6.544, 2.848, 29.437], [6.467, 4.171, 27.352], [4.35, -0.051, 31.676], [4.393, 1.388, 33.927], [6.463, 3.005, 33.999], [6.362, 4.269, 31.672], [4.324, 5.846, 27.403], [4.426, 7.375, 29.636], [6.323, 8.935, 29.57], [6.352, 10.5, 27.448], [4.269, 5.855, 31.567], [4.311, 7.402, 33.767], [6.43, 9.308, 34.054], [6.484, 10.656, 31.565]]}, "run_times": ["r²SCAN+rVV10 relaxation of a strained layer in VASP, 2 runs (32 atoms): 1,200 to 3,532 s each on 16 vCPUs (AMD EPYC).", "r²SCAN and HSE06 levels of a strained layer in VASP, 2 runs (32 atoms): 1,656 to 2,558 s each on 16 vCPUs (AMD EPYC).", "r²SCAN levels of a strained layer, without and with spin–orbit coupling, in VASP, 2 runs (32 atoms): 904 to 959 s each on 16 vCPUs (AMD EPYC).", "r²SCAN relaxation of the superlattice in VASP (128 atoms): 2,463 s on 60 vCPUs (Intel Xeon)."]}